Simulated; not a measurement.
{"formula": "NiPdSi2", "space_group": "Pmc2_1", "property": "surface energy and work function", "of": {"face": "(0 0 1)", "terminations": ["Si, with NiPd at 0.98 Å beneath it as cut", "Si, with NiPd at 0.93 Å beneath it as cut"]}, "method": {"name": "r²SCAN on a slab", "program": "dft", "known_error": "In our r²SCAN tests, work functions were 0.2 eV too low on average and up to 0.7 (37 faces of 16 crystals), and five elements' mean surface energies within 21% of measurement; compounds' are untested."}, "notes": ["The slab has no spin, so any moment that Ni would take up at the face is left out.", "The surface stress is rough: in our test on one face of a metal, it went from 0.8 to 1.9 N/m with the mesh and the thickness.", "The cut breaks 15.1 Ni–Si (2.31 to 2.45 Å), 15.1 Pd–Si (2.40 to 2.54 Å), 5.0 Ni–Ni (2.76 Å) and 5.0 Pd–Pd (2.80 Å) bonds per nm², for the two new faces together.", "The slab's two sides differ, so its energy and stress are their means, and any pair of numbers is in the order of the terminations.", "The slab is bare and stoichiometric. A learned potential (PET-OMat) chose its cut and starting positions, from which r²SCAN relaxed it, with its middle held. A reconstruction may have been missed, and no other thickness was tried."], "values": {"mean_surface_energy_J_per_m2": 1.93, "work_function_eV": [4.94, 4.95], "mean_tensile_surface_stress_averaged_over_directions_N_per_m": 1.8, "outer_atoms_move_out_from_slab_middle_A": [{"Si": -0.15}, {"Si": -0.09}]}, "structure": {"cell": {"a": 3.366, "b": 5.888, "c": 5.375}, "sites": [["Ni", "2a", 0, 0.0548, 0], ["Pd", "2b", 0.5, 0.4339, 0.0076], ["Si", "2a", 0, 0.3046, 0.3309], ["Si", "2b", 0.5, 0.1519, 0.6854]], "relaxed_in": "r²SCAN", "starting_structure": "a calculated one from the Materials Project", "slab": {"atoms": 24, "thickness_A": 16.1, "surface_cell": {"a": 3.37, "b": 5.89, "gamma": 90.0}}}, "ground_state": {"method": "r²SCAN", "program": "dft", "energy_above_hull_meV_per_atom": 29, "magnetic_order": "none"}, "notes_on_the_results": {"notes": ["Another cut of this face gives 1.87 J/m², as the mean of its two sides."]}, "run_times": {"this_property": ["The learned potential PET-OMat, first guess at the structure, which DFT may not use (8 atoms): 10 s on 4 vCPUs (AMD EPYC).", "The learned potential PET-OMat, screening and relaxations of candidate slabs, 3 runs (at most 112 atoms): from 55 s (1 face) to 3.7 min (14 faces) on 16 vCPUs, summing to 5.7 min.", "r²SCAN relaxation in a fixed cell, 4 runs (cell with vacuum): from 36 s (24 atoms, 77 k-points, 4 steps) to 97 s (48 atoms, 42 k-points, 6 steps) on 16 vCPUs (AMD EPYC), summing to 4.0 min.", "r²SCAN single point, 7 runs: from 26 s (8 atoms, 2,244 k-points) to 1.9 min (48 atoms, 90 k-points, cell with vacuum) on 16 vCPUs (AMD EPYC), summing to 6.1 min.", "r²SCAN single point (8 atoms, 2,024 k-points): 93 s on 4 vCPUs (Intel Xeon 6975P-C).", "Together these used 4.3 vCPU-hours.", "These runs were for 4 cuts of its faces together."]}}